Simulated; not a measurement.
{"formula": "LuN", "space_group": "Fm-3m", "property": "an insulator's band gap by Slater's half-occupation idea, a semilocal stand-in for GW", "method": {"name": "the DFT-1/2 method, starting from the crystal as relaxed in r²SCAN", "program": "VASP 6.6.1; Quantum ESPRESSO 7.5 for the free atoms' tabulated potentials", "run_in": "PBEsol-1/2", "in_general": "Ferreira, Marques and Teles's method (2008) adds to PBEsol the change in an atom's potential on losing half an electron, cut off to give the widest gap. It is self-consistent, without spin–orbit coupling. Against Tran and Blaha's measured gaps (2017), ours average 0.3 eV too wide for 32 semiconductors (at worst 1.0), and too narrow for five wide-gap oxides (0.5), seven wide-gap halides (1.0), and copper(I) oxide and halides (0.9). Quantum ESPRESSO's atomic code gives that change in the potential, and VASP the levels. Our own scripts trim the change, add it to the PAW data, choose the shells and radii, and find the band edges.", "caveats": ["Its base functional and its rule for d shells were kept here partly because the alternatives overshot measured gaps further, and this crystal may have been among those compared."]}, "values": {"band_gap_in_PBEsol-1/2_in_eV": 1.93, "excess_of_the_least_direct_gap_over_the_band_gap_in_PBEsol-1/2_in_eV": 0.56}, "structure": {"cell": {"a": 4.737}, "sites": [["Lu", "4a", 0, 0, 0], ["N", "4b", 0.5, 0.5, 0.5]], "relaxed_in": "r²SCAN", "starting_structure": "a measured one from the Crystallography Open Database"}, "notes_on_the_results": {"notes": ["Band gap in PBEsol-1/2, by VASP, on the structure that r²SCAN gave: 1.93 eV, indirect, from Γ to X. The least direct gap is 2.49 eV, at X.", "In plain PBEsol, the valence top's projection on the atoms' orbitals is 74% N p and 23% Lu f. Lu 4f came to hold a quarter of it once another shell had been corrected. Half an electron was taken from each of N 2p and Lu 4f.", "The radii were scanned on a coarser k-mesh, where plain PBEsol gives no gap, and its bands overlap by at least 0.25 eV. With N 2p's potential cut off at 1.34, 1.56 and 1.83 Å, the gap is 1.75, 1.93 and 1.74 eV, against 0.06 without it, so 1.56 Å was taken. With Lu 4f's potential cut off at 0.63, 0.74 and 0.87 Å, the gap is 1.89, 1.93 and 1.89 eV, against 1.45 without it, so 0.74 Å was taken.", "With the correction, the projection is 66% N p and 32% Lu f at the valence top, and 98% Lu d at the conduction bottom.", "Band gap in r²SCAN itself, by our DFT code in the ground state: 0.20 eV, indirect, from Γ to X."]}, "run_times": {"this_calculation": ["VASP, PBEsol-1/2 ground state and band-edge search, with the coarser runs that choose the correction (2 atoms, 9×9×9 k-mesh): 70 s on 16 vCPUs (AMD EPYC)."]}}